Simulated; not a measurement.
{"material": "Ruddlesden–Popper Sr₄Ti₃O₁₀, as a (001) film at 0% biaxial strain", "wanted": "its permittivity, soft modes and gap, as a capacitor's dielectric", "series": ["Ruddlesden–Popper Sr₄Ti₃O₁₀, as a (001) film under biaxial strain: the strain changes", "Ruddlesden–Popper Srₙ₊₁TiₙO₃ₙ₊₁, as a (001) film at 0% biaxial strain: n changes", "Ruddlesden–Popper A₄Ti₃O₁₀, as a (001) film at 0% biaxial strain: A changes", "Ruddlesden–Popper Sr₄M₃O₁₀, as a (001) film at 0% biaxial strain: M changes"], "method": "Plane-wave PAW DFT in VASP 6.6.1 (a patched build, r10), at 0 K and without spin, in a neutral periodic cell, Sr₈Ti₆O₂₀. It has a cutoff of 600 eV, mostly the GW potentials, a correction for Pulay stress, and 16 k-points, moved a quarter of a step off Γ. The learned potential PET-MAD searched for distortions from 33 shaken starts, and PBEsol relaxed its lowest minimum. Each functional relaxed the atoms and the lattice itself, and went on downhill wherever a vibration at Γ was unstable, alone or with a strain, whose stiffness was taken from the learned potential. So only distortions with this cell's period were tried. The film is a bulk cell with no surfaces, which can stretch and shear out of its plane. Its strain is counted from the stress-free cell's lattice in the same functional, made tetragonal at its own volume, and is positive in tension. Force constants are by central differences: along all 99 directions in PBEsol, and along the soft and polar ones (22 in r²SCAN+rVV10 and 24 in the LDA) in the others, with PBEsol's between the rest. Optical permittivities and Born charges are by perturbation theory, which VASP doesn't have for meta-GGAs. So each permittivity that is labelled r²SCAN+rVV10 has that functional's structure and forces, but PBEsol's optical part and Born charges on that structure. For fields of 1 MV/cm, the atoms are relaxed at fixed strain under the field's forces on their zero-field Born charges, with the symmetry that the field leaves. Gaps are on a finer mesh through Γ. A hybrid's is for the r²SCAN+rVV10 structure, as PBEsol's gap there plus the hybrid's change from it on a coarse mesh. The dielectric-dependent hybrid is PBE0 with its share of exact exchange set to 1 over PBEsol's mean optical permittivity there.", "definitions": "Permittivities are relative and at fixed strain, for one domain with classical ions at 0 K, and have no part from moving walls, hopping defects or carriers. a, b and c are the conventional axes of the ideal Ruddlesden–Popper structure, as this cell deforms them. Where it shears them, values along a, b and c are along the three perpendicular directions that lie nearest to them. A mean is a third of the trace. A numerical range is for every force constant being 0.1 eV/Å² stiffer or softer, and a permittivity is given as over a value where a direction that carries a dipole is too flat to resolve. The permittivity between two fields is the change in electric displacement over the change in field, each applied to the relaxed cell. An axis's soft mode is the lowest transverse vibration that gives at least a tenth of the ions' permittivity along it, or else the one that gives most. Where several give about a tenth, a slight change in the forces can change which that is. Even with no strain, a film's plane can split equal vibrations, and so their share. Vibrations within 5 per cm of each other count as one. A negative frequency is an imaginary one. A polar distortion is one that allows a polarisation which the ions on their ideal sites wouldn't, and may be only a dopant's off-centring. Shifts are from the nearest ideal sites, less the anions' mean shift. Their polarisation has no part from the electrons, and includes that of the atoms that move around a dopant or vacancy, which isn't ferroelectricity. Space groups hold within 0.012 Å, and coordinations are Hoppe's effective ones. A cell's framework is the bonds of the cations on Ti's sites, up to 1.3 times each one's mean length. The cell counts as its phase while it keeps most of the ideal framework's bonds, gains few others, and keeps roughly its shape, so it may be tilted, distorted, or rebuilt around a dopant.", "known_errors": ["Against measurements, where the first method is judged by marks that were set beforehand. In these checks alone, a cell with any polar distortion counts as having a 1/ε of 0, since none of the measured crystals is ferroelectric.", "1/ε of titanates and KTaO₃ at room temperature, in r²SCAN+rVV10, PBEsol and the LDA: 5 values are off by a mean 46%, 61% and 32%, or with signs −43%, −61% and −12% (mark 20%). That misses. Scored again afterwards, with each polar cell's own permittivity: 5 values are off by a mean 36%, 42% and 32%, or with signs −33%, −41% and −12%.", "1/ε of rutile, titanates and BaZrO₃ under 50 K, in r²SCAN+rVV10, PBEsol and the LDA: 6 values are off by a mean 32%, 49% and 31%, or with signs −27%, −49% and −2.7% (mark 20%). That misses.", "1/ε between undoped oxides or their axes, in r²SCAN+rVV10, PBEsol and the LDA: 20 changes are off by 23%, 24% and 26% of their mean size (mark 50%); the sign is right in 20, 20 and 20 of 20 (mark 80%). That passes. Scored again afterwards, with each polar cell's own permittivity: 20 changes are off by 24%, 26% and 26% of their mean size; the sign is right in 20, 19 and 20 of 20.", "Whether a crystal, alloy or strained film is ferroelectric when cold, in r²SCAN+rVV10, PBEsol and the LDA: it's right in 17, 15 and 17 of 19 (mark 80%). That passes.", "Anatase's soft mode under strain, with no measurement on strained rutile, in r²SCAN+rVV10, PBEsol and the LDA: 3 changes are off by 113%, 121% and 62% of their mean size (mark 50%); the sign is right in 3, 3 and 3 of 3 (mark 100%). That misses.", "SrTiO₃'s permittivity between ±1 MV/cm at room temperature, from a fit that is probably extrapolated, and which of two directions in rutile a field lowers more, in r²SCAN+rVV10, PBEsol and the LDA: 1 value is off by 39%, 54% and 17%, or with signs 39%, 54% and 17% (mark 30%); the sign is right in 1, 1 and 1 of 1 (mark 100%). That misses.", "Undoped oxides' soft modes at room temperature, in r²SCAN+rVV10, PBEsol and the LDA: 11 values are off by a mean 17%, 27% and 15%, or with signs −14%, −27% and −9% (mark 15%). That misses.", "Lattice constants from rutile to RuO₂, IrO₂ and SnO₂, in r²SCAN+rVV10, PBEsol and the LDA: 6 changes are off by 10%, 17% and 16% of their mean size (mark 20%); the sign is right in 6, 6 and 6 of 6 (mark 100%). That passes.", "Undoped oxides' lattice constants at room temperature, in r²SCAN+rVV10, PBEsol and the LDA: 12 values are off by a mean 0.2%, 0.3% and 1.2%, or with signs −0.2%, −0.3% and −1.2% (mark 0.5%). That passes.", "Undoped oxides' optical permittivity, which for the first method is PBEsol's on its structure, in r²SCAN+rVV10, PBEsol and the LDA: 7 values are off by a mean 15%, 16% and 15%, or with signs 15%, 16% and 15% (mark 10%). That misses.", "Undoped oxides' gaps, mostly optical ones, in HSE06, the dielectric-dependent hybrid, r²SCAN+rVV10, PBEsol and the LDA: 18 values are off by a mean 8%, 6%, 29%, 42% and 40%, or with signs −2.6%, 3.0%, −29%, −42% and −40% (mark 10%); 11 changes are off by 38%, 20%, 38%, 48% and 43% of their mean size (mark 50%); the sign is right in 10, 11, 10, 9 and 10 of 11 (mark 80%). That passes.", "A ferroelectric cell's permittivity is that of one frozen domain. So a dopant or strain that makes it more polar can lower it here, and yet raise it at room temperature, by bringing the Curie point nearer. No such permittivity has a check against measurements.", "A finer k-mesh moved a soft mode's force constant by up to 0.1 eV/Å² in rutile, anatase and SrTiO₃, which is about 3% of a permittivity of 100, and 30% of one of 1,000. Equivalent axes can differ by as much. Four cases were repeated whole on finer meshes, which moved their gaps by under 1%.", "In the first 63 repeats in Quantum ESPRESSO, with other potentials, PBEsol's 1/ε differed by a median 3%. Soft crystals differed more: KTaO₃'s permittivity was about 330 here and 2,500 there, and BaO's 109 and 75.", "The learned potential slightly favours polar forms. Of the first 135 cells that were searched again from another seed, two ended lower, by 1 and 4 meV per formula unit. "], "doubts": ["Some of these results are doubtful; see the notes after them."], "static_permittivity_normal_to_the_film": {"r²SCAN+rVV10": 37.8, "PBEsol": 39.9, "LDA": 35.5}, "static_permittivity_along_a_b_c": {"r²SCAN+rVV10": [259, 259, 37.8], "PBEsol": [730, 730, 39.9], "LDA": [204, 204, 35.5]}, "mean_static_permittivity": {"r²SCAN+rVV10": 185, "PBEsol": 497, "LDA": 148}, "principal_static_permittivities": {"r²SCAN+rVV10": [37.8, 253, 266], "PBEsol": [39.9, 650, 810], "LDA": [35.5, 198, 209]}, "optical_permittivity_along_a_b_c": {"PBEsol on the r²SCAN+rVV10 structure": [5.75, 5.75, 5.51], "PBEsol": [5.74, 5.74, 5.51], "LDA": [5.76, 5.76, 5.53]}, "normal to the film": {"static_permittivity's_numerical_range": {"r²SCAN+rVV10": [37.3, 38.4], "PBEsol": [39.3, 40.6], "LDA": [35.0, 36.0]}, "permittivity_between_fields_of_±1_MV_per_cm": {"r²SCAN+rVV10": 37.8, "PBEsol": 39.8, "LDA": 35.5}, "polarisation_gained_in_each_field_uC_per_cm2": {"r²SCAN+rVV10": [3.25, 3.25], "PBEsol": [3.44, 3.44], "LDA": [3.05, 3.05]}, "energy_stored_in_each_field_J_per_cm3": {"r²SCAN+rVV10": [1.62, 1.62], "PBEsol": [1.72, 1.72], "LDA": [1.53, 1.53]}}, "soft_mode_along_a_b_c_per_cm": {"r²SCAN+rVV10": [72, 72, 181], "PBEsol": [40, 40, 175], "LDA": [73, 73, 187]}, "its_share_of_the_ions'_permittivity": {"r²SCAN+rVV10": [0.3], "PBEsol": [0.49, 0.49, 0.32], "LDA": [0.3]}, "the_cell's_lowest_and_highest_optical_vibration_per_cm": {"PBEsol": [33, 816]}, "gap_eV": {"r²SCAN+rVV10": 2.27, "PBEsol": 1.88, "LDA": 1.88, "HSE06": 3.4, "dielectric-dependent hybrid": 3.45}, "dielectric-dependent_hybrid's_share_of_exact_exchange": 0.176, "space_group": {"r²SCAN+rVV10": "Cmce", "PBEsol": "Cmce", "LDA": "Cmce"}, "a_b_c_A": {"r²SCAN+rVV10": [3.893, 3.893, 28.077], "PBEsol": [3.887, 3.887, 28.018], "LDA": [3.849, 3.849, 27.772]}, "angles_deg": {"r²SCAN+rVV10": [90.0, 90.0, 90.0], "PBEsol": [90.0, 90.0, 90.0], "LDA": [90.0, 90.0, 90.0]}, "volume_per_formula_unit_A3": {"r²SCAN+rVV10": 212.79, "PBEsol": 211.61, "LDA": 205.72}, "mean_polar_shift_of_Ti_along_a_b_c_A": {"r²SCAN+rVV10": [0.0, 0.0, 0.0], "PBEsol": [0.0, 0.0, 0.0], "LDA": [0.0, 0.0, 0.0]}, "mean_angle_at_the_anions_that_join_octahedra_deg": {"r²SCAN+rVV10": 178.3, "PBEsol": 176.5, "LDA": 175.8}, "as_a_film": {"normal_along_a_b_c": [0.0, 0.0, 1.0], "mean_stress_in_the_plane_GPa": {"r²SCAN+rVV10": 0.0, "PBEsol": 0.0, "LDA": 0.0}, "energy_over_the_stress-free_cell_meV_per_formula_unit": {"r²SCAN+rVV10": 0.0, "PBEsol": 0.0, "LDA": 0.0}}, "what_explains_them_in_r²SCAN+rVV10": {"by_element": {"Sr": {"mean_bond_A": 2.705, "shortest_bond_A": 2.474, "coordination": 10.3, "largest_shift_A": 0.02, "mean_PBEsol_born_charge_along_a_b_c_e": [2.47, 2.47, 2.67]}, "Ti": {"mean_bond_A": 1.951, "shortest_bond_A": 1.946, "coordination": 6.0, "largest_shift_A": 0.05, "mean_PBEsol_born_charge_along_a_b_c_e": [7.14, 7.14, 6.19]}, "O": {"largest_shift_A": 0.05, "mean_PBEsol_born_charge_along_a_b_c_e": [-3.13, -3.13, -2.92]}}, "framework's_bonds": {"ideal": 36, "lost": 0, "new": 0}, "valence_edge": {"over_the_mean_potential_at_the_oxygen_cores_eV": 122.13, "elements'_shares": {"O": 0.98}}, "conduction_edge": {"over_the_mean_potential_at_the_oxygen_cores_eV": 124.39, "elements'_shares": {"Ti": 0.95}}}, "changes": {"from": "Ruddlesden–Popper Sr₄Ti₃O₁₀, stress-free", "1000 over the mean static permittivity": {"r²SCAN+rVV10": 0.0, "PBEsol": 0.0, "LDA": 0.1, "methods_agree_on_the_sign": "too close to tell"}, "the gap, in eV": {"r²SCAN+rVV10": 0.0, "PBEsol": 0.01, "LDA": 0.0, "HSE06": 0.0, "dielectric-dependent hybrid": 0.0, "methods_agree_on_the_sign": "too close to tell"}}, "r²SCAN+rVV10_structure": {"cell_A": [[3.893, 3.893, 0.0], [3.893, -3.893, 0.0], [-1.947, -1.947, -14.038]], "fractional_positions": {"Sr": "0.2025 0.5000 0.4050; 0.0685 0.5000 0.1371; 0.7025 0.0000 0.4050; 0.2975 0.0000 0.5950; 0.5685 0.0000 0.1371; 0.4315 0.0000 0.8629; 0.7975 0.5000 0.5950; 0.9315 0.5000 0.8629", "Ti": "0.3599 0.5000 0.7198; 0.1401 0.0000 0.2802; 0.8599 0.0000 0.7198; 0.0000 0.0000 0.0000; 0.6401 0.5000 0.2802; 0.5000 0.5000 0.0000", "O": "0.1119 0.2493 0.7223; 0.1104 0.7493 0.7223; 0.2906 0.5000 0.5812; 0.4305 0.5000 0.8611; 0.3896 0.2493 0.2777; 0.6119 0.2507 0.7223; 0.2094 0.0000 0.4188; 0.7906 0.0000 0.5812; 0.0695 0.0000 0.1389; 0.9305 0.0000 0.8611; 0.2446 0.2554 0.0000; 0.3881 0.7493 0.2777; 0.6104 0.7507 0.7223; 0.2554 0.7554 0.0000; 0.8881 0.7507 0.2777; 0.8896 0.2507 0.2777; 0.7094 0.5000 0.4188; 0.5695 0.5000 0.1389; 0.7554 0.7446 0.0000; 0.7446 0.2446 0.0000"}}, "notes_on_the_results": {"doubts": ["In r²SCAN+rVV10 a vibration is so flat that the space group, and the directions of any tilts or polarisation, aren't settled."]}, "run_times": ["a search with the learned potential PET-MAD, 2 runs (34 atoms): 131 to 148 s each on 16 vCPUs (AMD EPYC, Intel Xeon).", "PBEsol relaxation in VASP, 5 runs (34 atoms): 341 to 883 s each on 32 vCPUs (AMD EPYC).", "PBEsol forces on displaced atoms in VASP, 6 runs (34 atoms): 913 to 2,276 s each on 32 vCPUs (AMD EPYC, Intel Xeon).", "r²SCAN+rVV10 relaxation in VASP, 5 runs (34 atoms): 754 to 2,275 s each on 32 vCPUs (AMD EPYC, Intel Xeon).", "PBEsol permittivity and Born charges by perturbation theory in VASP, 3 runs (34 atoms): 2,176 to 3,519 s each on 32 vCPUs (AMD EPYC, Intel Xeon).", "r²SCAN+rVV10 forces on displaced atoms in VASP, 10 runs (34 atoms): 529 to 1,241 s each on 32 vCPUs (AMD EPYC, Intel Xeon).", "r²SCAN+rVV10 relaxation under constant forces in VASP (34 atoms): 1,497 s on 32 vCPUs (Intel Xeon).", "r²SCAN+rVV10 levels on a fine mesh in VASP (34 atoms): 437 s on 32 vCPUs (AMD EPYC).", "PBEsol relaxation under constant forces in VASP (34 atoms): 601 s on 32 vCPUs (AMD EPYC).", "PBEsol levels on a fine mesh in VASP, 3 runs (34 atoms): 227 to 428 s each on 32 vCPUs (AMD EPYC).", "LDA relaxation in VASP, 2 runs (34 atoms): 352 to 623 s each on 32 vCPUs (AMD EPYC, Intel Xeon).", "LDA forces on displaced atoms in VASP, 6 runs (34 atoms): 362 to 1,421 s each on 32 vCPUs (AMD EPYC, Intel Xeon).", "LDA permittivity and Born charges by perturbation theory in VASP (34 atoms): 1,404 s on 32 vCPUs (AMD EPYC).", "LDA relaxation under constant forces in VASP (34 atoms): 610 s on 32 vCPUs (AMD EPYC).", "LDA levels on a fine mesh in VASP (34 atoms): 230 s on 32 vCPUs (AMD EPYC).", "HSE06 single point in VASP, 2 runs (34 atoms): 1,429 to 1,611 s each on 32 vCPUs (AMD EPYC).", "dielectric-dependent hybrid single point in VASP (34 atoms): 1,279 s on 32 vCPUs (Intel Xeon)."]}